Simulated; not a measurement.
{"formula": "NaCdVO4", "space_group": "Cmcm", "property": "lattice thermal conductivity", "of": {"temperature_K": 300}, "method": {"name": "harmonic phonons by finite displacements in r²SCAN", "program": "Our DFT code for the forces and phonopy 4.13 for the interpolation, with our own scripts for the force constants and sums", "known_error": "In our tests of r²SCAN, 11 of 136 crystals with a measured structure had an imaginary mode, and in 7 crystals whose lowest mode was at 20i to 73i cm⁻¹, VASP's lay within 9 cm⁻¹ of it."}, "notes": ["Wavevectors q are in the reciprocal axes of the conventional cell. After ≡ comes the shortest equivalent one.", "The remaining notes are on the crystal's structure and ground state.", "In a chromate or an alkali metal's vanadate, the gap in r²SCAN can be too wide, as four were by 15 to 23% in our tests."], "caution": "The crystal's structure or ground state is in some doubt; see the notes after the results.", "values": {"conductivity_W_per_m_K": null}, "structure": {"cell": {"a": 6.035, "b": 9.282, "c": 6.791}, "sites": [["Na", "4a", 0, 0, 0], ["Cd", "4c", 0, 0.3205, 0.25], ["V", "4c", 0, 0.6402, 0.25], ["O", "8f", 0, 0.2508, 0.5458], ["O", "8g", 0.2263, 0.5294, 0.25]], "relaxed_in": "r²SCAN", "starting_structure": "a calculated one from the Materials Project"}, "ground_state": {"method": "r²SCAN", "program": "our DFT code", "energy_above_hull_meV_per_atom": 63, "magnetic_order": "none"}, "notes_on_the_results": {"notes": ["No conductivity was calculated, since the Boltzmann equation needs every phonon to be real.", "There are imaginary modes at 1 of the 6 wavevectors that were calculated. The lowest calculated mode is 13i cm⁻¹ at the zone-boundary point q = (1, 0, 0) ≡ (0, 1, 0). It has 88% of its kinetic energy on Cd, and moves the atoms mostly along a. Cd moves furthest. So the crystal would probably distort at 0 K, unless zero-point motion prevents it. Heat can make such a structure stable, which harmonic phonons can't show.", "The remaining notes are on the crystal's structure and ground state.", "The crystal lies 63 meV per atom above another structure of this formula, one from the Materials Project in space group Cmcm too but with its atoms arranged differently."]}, "run_times": {"this_property": ["Our DFT code, r²SCAN single point (14 atoms, 128 k-points): 20 s on 4 vCPUs (AMD EPYC).", "Our DFT code, r²SCAN single point, 63 runs: from 9 s (14 atoms, 128 k-points) to 27 s (28 atoms, 64 k-points) on 16 vCPUs (AMD EPYC), summing to 18 min.", "Our DFT code, r²SCAN DFPT permittivity and Born charges with their ground state (14 atoms, 48 k-points, further k-points of its own for the field's response): 12 s on 16 vCPUs (AMD EPYC).", "phonopy, phonon spectrum and thermal properties from given force constants (14 atoms): 2 s on 4 vCPUs (AMD EPYC).", "phonopy, phonon density of states from given force constants (14 atoms): 2 s on 4 vCPUs (AMD EPYC).", "Together these used 4.9 vCPU-hours."]}}